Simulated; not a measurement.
{"material": "amorphous SiO₂/largely crystalline HfO₂ with an oxide layer of Zr, at 10.9×10¹⁴ cations/cm²", "family": "thinner and thicker dipole layers between amorphous silica and largely crystalline hafnia", "design": {"dopant": "Zr", "codopant": null, "share": 50, "cations": 12}, "added_cations_1e14_per_cm2": {"Zr": 10.88}, "method": "Learned potentials made this structure. NEP89 quenched the two films, and PET-MAD relaxed them, and then, with every mass set to 25 u, melted the middle of the stack at 5000 K, held it at 3200 K for 4.5 ps, cooled it to 1400 K in 9 ps and then to 100 K, and relaxed it. r²SCAN at 500 eV (PAW, Γ point, dipole correction) then relaxed it for up to 12 steps, towards 0.12 eV/Å. Atoms tagged 0 stayed where the potentials put them, and those tagged 2 moved as one body. The undoped stacks' and crystalline oxides' values were calculated beforehand in the DFT code, with the same PAW files. A threshold shift is the vacuum step of a blank, which is the same stack with a layer of HfO₂, less this stack's. The blank's layer has as many cations as this one. What HSE06 adds to the blank is taken from a blank with eight. No cell was tested for whether bonds still join the silica to the hafnia.", "check_against_measurements": "At this dose the method failed its check. With La, Al and Y, mean shifts from the blank were 0.37 V off, where predicting no shift gives 0.29, though the three came out in the measured order. From the stack with no layer, which wasn't the check's zero, they were 0.20 V off. The measured values were interpolated or scaled from other doses, and the other elements and quantities are unchecked at this one. No measured shift was compared for Zr.", "limits": "There is no silicon channel, gate metal or fixed charge, and the layer was put at the interface by hand. The potentials have no explicit long-range electrostatics. PET-MAD's energies favour large dipoles more than r²SCAN's do, so it probably exaggerates differences between layers. The slab's free faces can set its gap. The melt's height is fixed by an assumed volume for each oxide, which the added thickness mostly repeats.", "note": "This is one small glass. Its step scatters from glass to glass by 0.6 to 1.2 V, depending on the layer, so only the mean of many is a prediction. A state's shares are as the DFT code divides it among the atoms, and another division would give other shares.", "zero_of_the_shifts": "The blank only adds HfO₂ to HfO₂, which should shift nothing, yet its vacuum step lies 0.41 ± 0.05 V from that of the stack with no layer, for an unknown cause. So the zero of these shifts is unsure by about that much, and those from the blank were mostly more negative than the measured ones. This layer's mean shift is negative from the blank and positive from the stack with no layer, so the calculation doesn't show which way it moves a threshold.", "threshold_shift_of_all_cells_V": {"mean": -0.118, "standard_error": 0.066, "cells": 128, "mean_from_the_stack_with_no_layer": 0.292}, "r2SCAN": {"vacuum_step_hafnia_less_silica_eV": -1.272, "slab_gap_eV": 4.193, "highest_filled_state_shares": {"O": 0.95, "Si": 0.0, "Hf": 0.03, "Zr": 0.01}, "lowest_empty_state_shares": {"O": 0.38, "Si": 0.0, "Hf": 0.41, "Zr": 0.21}, "threshold_shift_V": -0.165, "largest_force_left_eV_per_angstrom": 0.084, "dopants": {"Zr": {"effective_coordination_number": 5.03, "oxygen_bond_angstrom": 2.052, "share_of_its_oxygens_on_Si": 0.37, "share_of_its_oxygens_on_Hf": 0.46}}, "Si_O_Si_bridges": 40, "oxygens_on_one_Si": 16, "O_O_bonds": 0}, "structure_from_the_learned_potentials": {"cell_angstrom": [10.5, 10.5, 30.0], "elements": "O O O O Si O Si O O O O O Si O O Si Si Si O Si Si O O O Si O Si O O Si O O O Si O O O O O Si Si O O Si O O O O O Si Si O O O O O O Si Si O Si O O O Si Si O O Si O O Si O Hf Hf O O O O O O O O O O O O Hf O O Hf Hf O O O Hf Hf O O Hf O Hf Hf O Hf Hf Hf Hf O O Hf O Hf O O O O O O O O O O Hf O O O O Hf Hf Hf Hf O O O O Hf O Hf O O Hf O O Zr Zr O O Zr Zr Zr O O O O Zr Zr O O O Zr O O O O O Zr O O O Zr O O O O O O Zr O Zr", "tags": "010011110010000101000110111100010010000011101100100010111111000110101101212112222211122112221222111211121121112222121111211121222112122222212111111111111111111111111111111111111111", "positions_angstrom": [[7.958, 3.794, 7.453], [6.185, 8.651, 9.929], [5.118, 6.359, 5.153], [9.864, 5.05, 5.902], [3.047, 9.447, 9.411], [0.472, 3.232, 9.388], [2.79, 4.556, 10.823], [6.588, 1.796, 12.026], [9.252, 0.925, 7.605], [0.346, 1.408, 5.472], [7.652, 7.525, 12.036], [6.62, 9.999, 7.467], [1.799, 3.466, 8.416], [5.679, 4.941, 7.242], [5.818, 0.955, 5.294], [2.221, 7.479, 11.284], [1.825, 1.175, 6.149], [4.542, 8.241, 13.931], [1.164, 7.209, 6.36], [4.845, 2.131, 5.845], [5.746, 4.946, 5.609], [6.275, 3.994, 9.486], [10.43, 0.086, 9.95], [1.703, 10.051, 6.155], [1.111, 10.418, 11.042], [5.529, 3.77, 14.414], [9.21, 7.008, 12.13], [9.197, 2.319, 11.691], [5.318, 7.782, 7.483], [0.31, 5.913, 6.934], [3.46, 8.271, 5.808], [1.356, 3.194, 14.352], [8.858, 8.914, 8.634], [5.643, 9.071, 8.416], [5.195, 8.348, 12.436], [2.117, 8.838, 8.233], [7.311, 4.863, 5.144], [4.976, 3.59, 5.093], [1.847, 2.175, 7.437], [2.095, 8.552, 6.635], [8.964, 7.352, 9.086], [1.201, 0.88, 12.31], [7.999, 0.543, 10.144], [9.296, 1.217, 5.975], [9.833, 5.478, 12.604], [3.03, 3.763, 9.405], [4.357, 10.012, 8.734], [9.771, 6.56, 7.959], [7.542, 6.552, 9.061], [6.4, 3.652, 7.926], [5.002, 7.804, 5.883], [8.697, 2.614, 5.399], [9.704, 7.162, 10.553], [8.28, 0.032, 5.426], [1.188, 8.792, 11.45], [8.528, 0.204, 12.943], [5.811, 6.186, 10.899], [9.103, 0.016, 9.02], [8.042, 1.178, 11.689], [3.408, 8.285, 10.496], [6.719, 10.214, 5.83], [3.318, 1.574, 5.571], [5.481, 2.404, 7.355], [4.013, 4.16, 11.78], [9.211, 0.278, 14.441], [8.514, 4.124, 5.957], [2.433, 0.219, 10.155], [6.064, 8.851, 5.205], [6.943, 5.382, 10.043], [5.494, 9.147, 14.949], [1.253, 4.799, 7.666], [6.178, 7.733, 11.3], [6.23, 2.501, 23.083], [0.746, 9.365, 20.577], [7.695, 2.498, 24.476], [9.888, 5.605, 18.997], [10.156, 2.661, 19.129], [0.977, 6.001, 23.087], [0.978, 9.506, 23.083], [0.98, 2.504, 23.093], [8.953, 9.514, 22.886], [3.741, 7.755, 24.842], [7.494, 1.094, 20.735], [7.59, 7.718, 20.974], [7.242, 6.335, 15.582], [6.548, 4.247, 24.906], [3.704, 9.515, 22.887], [9.161, 2.175, 17.218], [2.336, 2.682, 19.073], [3.74, 4.253, 24.853], [5.117, 7.749, 23.377], [7.7, 5.998, 24.475], [5.072, 2.534, 19.22], [1.303, 7.754, 24.895], [8.956, 2.502, 22.894], [5.111, 0.751, 23.375], [3.657, 2.621, 20.741], [6.01, 8.282, 17.544], [0.729, 8.337, 16.322], [10.362, 0.754, 23.378], [3.894, 10.286, 18.636], [6.168, 4.262, 19.434], [3.941, 9.69, 20.642], [6.553, 7.749, 24.901], [3.328, 6.225, 20.692], [6.146, 7.6, 19.479], [7.7, 9.503, 24.472], [8.832, 2.582, 20.669], [2.447, 8.141, 20.696], [10.043, 0.535, 21.271], [2.45, 6.001, 24.472], [6.227, 9.5, 23.087], [2.448, 2.502, 24.481], [8.987, 4.253, 24.849], [7.622, 2.749, 18.733], [1.296, 0.751, 24.905], [8.262, 0.408, 17.869], [2.058, 5.952, 18.984], [2.253, 0.393, 20.546], [4.752, 0.897, 21.305], [8.987, 0.751, 24.851], [10.293, 7.647, 21.31], [6.414, 4.678, 17.364], [8.892, 6.074, 20.729], [6.544, 0.751, 24.901], [5.775, 0.616, 16.946], [3.738, 0.754, 24.849], [1.299, 4.255, 24.907], [10.365, 7.754, 23.374], [8.144, 9.717, 20.97], [6.413, 0.975, 18.747], [10.364, 4.251, 23.381], [7.68, 4.26, 20.859], [8.954, 6.004, 22.89], [8.992, 7.755, 24.843], [3.707, 5.999, 22.889], [2.449, 9.506, 24.471], [3.705, 2.506, 22.895], [5.112, 4.248, 23.381], [4.84, 5.994, 19.363], [6.228, 5.997, 23.09], [4.32, 9.845, 16.599], [4.859, 7.792, 21.159], [9.006, 1.665, 15.226], [1.921, 1.314, 14.176], [1.086, 5.022, 13.628], [2.793, 0.646, 16.25], [3.065, 8.943, 14.157], [9.854, 9.457, 17.499], [9.978, 3.882, 10.941], [8.341, 5.626, 17.315], [9.381, 9.228, 19.519], [4.669, 6.734, 14.462], [0.273, 0.936, 17.194], [3.434, 8.087, 17.047], [5.049, 2.789, 12.82], [7.183, 8.277, 15.944], [9.376, 4.118, 16.681], [1.139, 9.518, 18.621], [8.696, 7.714, 17.268], [1.056, 8.295, 14.356], [3.528, 5.22, 16.543], [9.887, 7.869, 13.31], [2.033, 6.836, 12.781], [8.644, 9.594, 15.429], [3.749, 1.523, 13.503], [2.247, 6.639, 17.038], [2.347, 6.086, 10.406], [4.934, 4.167, 21.201], [1.28, 6.237, 15.157], [5.312, 5.238, 15.691], [2.397, 4.378, 21.005], [6.224, 9.651, 19.85], [7.432, 6.056, 19.169], [8.238, 4.825, 10.786], [1.458, 4.13, 11.72], [0.335, 10.345, 14.442], [0.934, 4.259, 19.57], [10.202, 4.287, 21.247], [2.047, 0.836, 18.241]]}, "structure_after_r2SCAN": {"cell_angstrom": [10.5, 10.5, 30.0], "elements": "O O O O Si O Si O O O O O Si O O Si Si Si O Si Si O O O Si O Si O O Si O O O Si O O O O O Si Si O O Si O O O O O Si Si O O O O O O Si Si O Si O O O Si Si O O Si O O Si O Hf Hf O O O O O O O O O O O O Hf O O Hf Hf O O O Hf Hf O O Hf O Hf Hf O Hf Hf Hf Hf O O Hf O Hf O O O O O O O O O O Hf O O O O Hf Hf Hf Hf O O O O Hf O Hf O O Hf O O Zr Zr O O Zr Zr Zr O O O O Zr Zr O O O Zr O O O O O Zr O O O Zr O O O O O O Zr O Zr", "tags": "010011110010000101000110111100010010000011101100100010111111000110101101212112222211122112221222111211121121112222121111211121222112122222212111111111111111111111111111111111111111", "positions_angstrom": [[7.958, 3.794, 7.453], [6.242, 8.674, 9.877], [5.118, 6.359, 5.153], [9.864, 5.05, 5.902], [3.031, 9.479, 9.393], [0.461, 3.244, 9.374], [2.706, 4.657, 10.792], [6.498, 1.843, 11.858], [9.252, 0.925, 7.605], [0.346, 1.408, 5.472], [7.589, 7.516, 12.008], [6.62, 9.999, 7.467], [1.799, 3.466, 8.416], [5.679, 4.941, 7.242], [5.818, 0.955, 5.294], [2.121, 7.544, 11.219], [1.825, 1.175, 6.149], [4.495, 8.431, 13.721], [1.164, 7.209, 6.36], [4.845, 2.131, 5.845], [5.746, 4.946, 5.609], [6.251, 4.004, 9.48], [10.372, 0.12, 9.914], [1.703, 10.051, 6.155], [1.074, 10.525, 10.973], [5.558, 3.867, 14.227], [9.14, 7.009, 12.096], [9.102, 2.36, 11.554], [5.318, 7.782, 7.483], [0.31, 5.913, 6.934], [3.46, 8.271, 5.808], [1.342, 3.311, 14.334], [8.858, 8.914, 8.634], [5.643, 9.071, 8.416], [5.183, 8.522, 12.255], [2.117, 8.838, 8.233], [7.311, 4.863, 5.144], [4.976, 3.59, 5.093], [1.847, 2.175, 7.437], [2.095, 8.552, 6.635], [8.944, 7.354, 9.064], [1.164, 1.083, 12.149], [7.91, 0.577, 10.009], [9.296, 1.217, 5.975], [9.748, 5.504, 12.591], [3.005, 3.804, 9.418], [4.357, 10.012, 8.734], [9.771, 6.56, 7.959], [7.523, 6.557, 9.005], [6.4, 3.652, 7.926], [5.002, 7.804, 5.883], [8.697, 2.614, 5.399], [9.674, 7.18, 10.535], [8.28, 0.032, 5.426], [1.146, 8.907, 11.46], [8.445, 0.222, 12.732], [5.757, 6.234, 10.822], [9.063, 0.017, 8.981], [7.943, 1.228, 11.529], [3.348, 8.323, 10.485], [6.719, 10.214, 5.83], [3.318, 1.574, 5.571], [5.481, 2.404, 7.355], [3.945, 4.358, 11.755], [9.178, 0.437, 14.183], [8.514, 4.124, 5.957], [2.391, 0.27, 10.066], [6.064, 8.851, 5.205], [6.903, 5.415, 10.005], [5.467, 9.356, 14.687], [1.253, 4.799, 7.666], [6.16, 7.767, 11.232], [6.139, 2.784, 22.725], [0.687, 9.624, 20.249], [7.604, 2.782, 24.117], [9.84, 5.837, 18.653], [10.132, 2.89, 18.787], [0.886, 6.285, 22.728], [0.886, 9.789, 22.724], [0.889, 2.788, 22.734], [8.862, 9.798, 22.527], [3.65, 8.038, 24.484], [7.43, 1.369, 20.402], [7.522, 7.984, 20.636], [7.203, 6.506, 15.265], [6.456, 4.53, 24.547], [3.613, 9.799, 22.528], [9.142, 2.402, 16.874], [2.304, 2.945, 18.728], [3.648, 4.536, 24.494], [5.026, 8.033, 23.018], [7.608, 6.281, 24.116], [5.041, 2.812, 18.901], [1.211, 8.037, 24.537], [8.864, 2.785, 22.535], [5.02, 1.035, 23.017], [3.604, 2.896, 20.385], [6.055, 8.573, 17.221], [0.761, 8.57, 16.091], [10.27, 1.038, 23.019], [3.847, 10.552, 18.317], [6.123, 4.538, 19.11], [3.884, 9.955, 20.304], [6.461, 8.033, 24.543], [3.285, 6.478, 20.359], [6.1, 7.864, 19.136], [7.608, 9.786, 24.114], [8.776, 2.844, 20.311], [2.387, 8.408, 20.36], [9.969, 0.806, 20.909], [2.358, 6.285, 24.114], [6.136, 9.784, 22.728], [2.357, 2.786, 24.122], [8.896, 4.536, 24.491], [7.599, 3.028, 18.406], [1.204, 1.035, 24.546], [8.236, 0.681, 17.573], [2.009, 6.21, 18.695], [2.184, 0.662, 20.196], [4.68, 1.171, 20.953], [8.895, 1.034, 24.492], [10.222, 7.91, 20.958], [6.388, 4.907, 17.06], [8.836, 6.346, 20.373], [6.453, 1.035, 24.543], [5.73, 0.923, 16.622], [3.646, 1.038, 24.49], [1.208, 4.539, 24.548], [10.273, 8.038, 23.015], [8.07, 9.982, 20.616], [6.382, 1.257, 18.419], [10.272, 4.534, 23.023], [7.621, 4.533, 20.522], [8.863, 6.287, 22.531], [8.9, 8.039, 24.484], [3.616, 6.282, 22.531], [2.357, 9.789, 24.112], [3.613, 2.79, 22.536], [5.02, 4.531, 23.022], [4.791, 6.27, 19.009], [6.137, 6.28, 22.732], [4.326, 10.091, 16.325], [4.797, 8.066, 20.806], [8.978, 1.869, 14.877], [1.886, 1.445, 14.048], [0.994, 5.106, 13.616], [2.756, 0.826, 15.967], [3.019, 9.111, 13.919], [9.812, 9.667, 17.187], [9.938, 3.925, 10.896], [8.329, 5.834, 16.987], [9.314, 9.454, 19.179], [4.622, 6.92, 14.22], [0.248, 1.172, 16.824], [3.503, 8.302, 16.796], [5.004, 2.897, 12.659], [7.169, 8.446, 15.594], [9.375, 4.337, 16.32], [1.088, 9.783, 18.309], [8.704, 7.894, 16.906], [1.013, 8.439, 14.126], [3.489, 5.408, 16.263], [9.784, 7.923, 13.248], [1.945, 6.9, 12.702], [8.609, 9.819, 15.226], [3.704, 1.644, 13.336], [2.268, 6.886, 16.79], [2.213, 6.16, 10.319], [4.845, 4.482, 20.848], [1.175, 6.415, 15.041], [5.273, 5.398, 15.412], [2.329, 4.629, 20.674], [6.169, 9.922, 19.511], [7.392, 6.331, 18.824], [8.194, 4.887, 10.77], [1.393, 4.213, 11.697], [0.28, 10.474, 14.186], [0.885, 4.501, 19.237], [10.135, 4.549, 20.893], [1.986, 1.088, 17.933]]}, "run_times": ["melt and quench of 2 cells with the learned potential PET-MAD, 64 runs (180 atoms): 3,702 to 5,894 s each on 4 vCPUs (AMD EPYC, Intel Xeon).", "r²SCAN relaxation, 128 runs (180 atoms): 91 to 1,520 s each on 16 vCPUs (AMD EPYC, Intel Xeon).", "HSE06 single point, 4 runs (180 atoms): 464 to 622 s each on 16 vCPUs (AMD EPYC)."]}